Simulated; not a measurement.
{"formula": "C11H15LaO10", "space_group": "P-1", "property": "Bader charges", "method": {"name": "r²SCAN+rVV10, with Bader's analysis of the density", "program": "our DFT code", "known_error": "In our tests on over 100 crystals, our DFT code's and VASP's mean charges of an element differed by 0.01 e in the median, and by about 0.3 e at most, in perchlorates, where our DFT code's match a calculation with all the electrons."}, "notes": ["Sites are numbered by element in the order of the structure's list, and are given only where an element's atoms differ by 0.05 e or more.", "A Bader charge is not an oxidation state: in a salt it's usually smaller, and in an alloy it also counts how the atoms share the space.", "Our own script averages the atoms' charges, and gives any maximum of the density on a bond between two like atoms of a non-metal or metalloid to those atoms.", "The remaining notes are on the crystal's structure and ground state.", "In a crystal of molecules, the gap in r²SCAN+rVV10 was typically 35 to 45% narrower than by G₀W₀ in our tests."], "structure": {"cell": {"a": 8.119, "b": 9.237, "c": 10.849, "alpha": 105.73, "beta": 99.37, "gamma": 110.51}, "sites": [["La", "2i", 0.1615, 0.2533, 0.0887], ["H", "2i", 0.0014, 0.7701, 0.2279], ["H", "2i", 0.0123, 0.7478, 0.526], ["H", "2i", 0.1624, 0.5962, 0.2715], ["H", "2i", 0.1873, 0.5607, 0.9941], ["H", "2i", 0.1637, 0.4664, 0.6908], ["H", "2i", 0.2098, 0.6754, 0.7224], ["H", "2i", 0.2395, 0.561, 0.5743], ["H", "2i", 0.3021, 0.0466, 0.323], ["H", "2i", 0.3234, 0.5038, 0.9359], ["H", "2i", 0.333, 0.5746, 0.3424], ["H", "2i", 0.3427, 0.2672, 0.7355], ["H", "2i", 0.4408, 0.8753, 0.2059], ["H", "2i", 0.4523, 0.3212, 0.4423], ["H", "2i", 0.4951, 0.846, 0.0539], ["H", "2i", 0.5244, 0.0476, 0.1546], ["C", "2i", 0.1081, 0.865, 0.528], ["C", "2i", 0.1053, 0.9931, 0.761], ["C", "2i", 0.1523, 0.8829, 0.413], ["C", "2i", 0.1759, 1.0048, 0.6435], ["C", "2i", 0.2448, 0.8735, 0.051], ["C", "2i", 0.2705, 0.0343, 0.4137], ["C", "2i", 0.2538, 0.5783, 0.6795], ["C", "2i", 0.2933, 0.1584, 0.6461], ["C", "2i", 0.3415, 0.1723, 0.5313], ["C", "2i", 0.4393, 0.9155, 0.1199], ["C", "2i", 0.4482, 0.6284, 0.7544], ["O", "2i", 0.0213, 0.8529, 0.766], ["O", "2i", 0.0739, 0.7473, 0.2958], ["O", "2i", 0.134, 0.7228, 0.9939], ["O", "2i", 0.1305, 0.1291, 0.8481], ["O", "2i", 0.19, 0.9865, 0.0523], ["O", "2i", 0.2262, 0.4693, 0.9786], ["O", "2i", 0.2169, 0.5171, 0.2708], ["O", "2i", 0.4216, 0.3087, 0.2925], ["O", "2i", 0.4544, 0.3235, 0.5358], ["O", "2i", 0.4859, 0.6131, 0.8671]], "relaxed_in": "r²SCAN+rVV10", "starting_structure": "a measured one from the Crystallography Open Database"}, "values": {"mean_charges_e": {"La": 2.34, "H": 0.3, "C": 0.54, "O": -1.28}, "charges_of_unlike_sites_e": {"H1": 0.64, "H2": 0.09, "H3": 0.64, "H4": 0.64, "H5": 0.09, "H6": 0.08, "H7": 0.04, "H8": 0.08, "H9": 0.64, "H10": 0.64, "H11": 0.08, "H12": 0.07, "H13": 0.66, "H14": 0.08, "H15": 0.04, "C1": 0.0, "C2": 1.71, "C3": 0.5, "C4": -0.02, "C5": 1.68, "C6": -0.01, "C7": -0.06, "C8": -0.02, "C9": 0.54, "C10": -0.05, "C11": 1.66, "O1": -1.28, "O2": -1.23, "O3": -1.28, "O4": -1.3, "O5": -1.31, "O6": -1.28, "O7": -1.28, "O8": -1.28, "O9": -1.24, "O10": -1.29}, "mean_basin_volumes_Å3": {"La": 17.6, "H": 4.6, "C": 8.7, "O": 16.4}}, "ground_state": {"method": "r²SCAN+rVV10", "program": "our DFT code", "energy_above_hull_meV_per_atom": 116, "magnetic_order": "none"}, "run_times": {"this_property": ["Our DFT code, r²SCAN+rVV10 single point with Bader charges (74 atoms, 60 k-points): 62 s on 16 vCPUs (Intel Xeon)."]}}